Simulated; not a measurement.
{"formula": "YSiBO5", "space_group": "P3_121", "property": "band gap", "method": {"name": "HSE06, without phonons or spin–orbit coupling, but for the values that name the coupling", "program": "dft"}, "caution": "The crystal's structure or ground state is in some doubt; see the notes after the results.", "values": {"band_gap_eV": 6.74, "gap_type": "direct", "valence_top_at": "Γ", "conduction_bottom_at": "Γ", "least_direct_gap_eV": 6.74, "band_gap_with_spin_orbit_eV": 6.74}, "structure": {"cell": {"a": 6.58, "c": 6.678}, "sites": [["Y", "3a", 0.4132, 0, "1/3"], ["Si", "3b", 0.4313, 0, "5/6"], ["B", "3a", 0.8901, 0, "1/3"], ["O", "3b", 0.9547, 0, "5/6"], ["O", "6c", 0.1377, 0.619, 0.3402], ["O", "6c", 0.1616, 0.3567, 0.0312]], "relaxed_in": "r²SCAN", "starting_structure": "a guess, made by putting other elements into another crystal's structure, and relaxing or resizing it with learned potentials"}, "ground_state": {"method": "r²SCAN", "program": "dft", "energy_above_hull_meV_per_atom": 35, "band_gap_eV": 5.63, "magnetic_order": "none"}, "notes_on_the_results": {"notes": ["Spin–orbit coupling doesn't change the gap in r²SCAN on this structure, and so is taken not to change HSE06's.", "The remaining notes are on the crystal's structure and ground state.", "Another structure of this formula, one built by analogy with a form of NdSiBO₅, in space group P3_1, lies 17 meV per atom below the crystal."], "on_the_method": {"known_error": "In our tests on 19 crystals other than halides to which it gave over 6 eV, HSE06 missed the measured gap, mostly an edge of absorption, by 0.65 eV on average, and was usually too narrow."}}, "run_times": {"this_property": ["HSE06 single point with band energies (24 atoms, 3×3×3 k-mesh, bands at 4 k-points): 30 s on 16 vCPUs (AMD EPYC).", "r²SCAN+SOC single point with band energies (24 atoms, 48 k-points, with a search for the band edges over many further k-points): 59 s on 16 vCPUs (Intel Xeon).", "Together these used 24 vCPU-minutes.", "Of these, the runs added for a study of the band edges with spin–orbit coupling (methods run: r²SCAN+SOC) used 16 vCPU-minutes.", "A calculation may also rest on runs that weren't added for it."]}}